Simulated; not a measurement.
{"formula": "Nb3S4", "space_group": "P-3m1", "property": "relaxed structure and formation energy", "method": {"name": "r²SCAN+rVV10", "program": "dft", "known_error": "On layered crystals in our tests, it missed measured formation enthalpies by 0.08 eV per atom and volumes by 1.9% on average. Its competing phases and elements may have used one too. Put on one zero, their energies agreed within 0.13 meV per atom in nine of ten, but about one magnetic run in fifty ended in another state."}, "notes": ["The hull is built from a list of measured and predicted phases of these elements, in the same method. Most of those were relaxed by a learned potential and then loosely by DFT, which in a few left the potential's cell as it was.", "In our tests the cohesive energies of 22 transition metals missed by 0.4 eV per atom on average, and a compound carries its elements' errors in proportion.", "The states at the Fermi level are averaged over about 0.1 eV.", "A label such as Nb1 counts that element's sites, in the structure's order.", "The formation energy is relative to bcc Nb and orthorhombic S₈."], "structure": {"cell": {"a": 3.292, "c": 12.756}, "sites": [["Nb", "1a", 0, 0, 0], ["Nb", "2c", 0, 0, 0.2601], ["S", "2d", "1/3", "2/3", 0.1311], ["S", "2d", "1/3", "2/3", 0.383]], "relaxed_in": "r²SCAN+rVV10", "before_relaxation": {"source": "a calculated one from the Alexandria database", "space_group": "P-3m1", "cell": {"a": 3.31, "c": 13.629}, "sites": [["Nb", "1a", 0, 0, 0], ["Nb", "2c", 0, 0, 0.2446], ["S", "2d", "1/3", "2/3", 0.1234], ["S", "2d", "1/3", "2/3", 0.3609]]}}, "values": {"formation_energy_eV_per_atom": -1.26, "energy_above_hull_meV_per_atom": 54, "cohesive_energy_eV_per_atom": 5.92, "band_gap_eV": 0.0, "states_at_fermi_level_per_eV_per_atom": 0.3, "unenhanced_sommerfeld_coefficient_mJ_per_K2_per_mol_of_atoms": 0.7, "density_g_per_cm3": 5.64, "volume_Å3_per_atom": 17.11, "magnetic_order": "none", "dimensions_of_bonding": 2, "is_polar": false, "nearest_neighbours_Å": {"Nb–S": 2.46}, "neighbours": {"Nb1": "6 S at 2.53 Å and 8 Nb (6 at 3.29 and 2 at 3.32 Å) [NbS₆ octahedron, angles 81 to 99°]", "Nb2": "6 S (3 at 2.46 and 3 at 2.51 Å) and 7 Nb (6 at 3.29 and 1 at 3.32 Å) [NbS₆ trigonal prism]", "S1": "6 Nb (3 at 2.51 and 3 at 2.53 Å)", "S2": "3 Nb at 2.46 Å"}, "lowest_mixture_of_other_formulas": [{"formula": "Nb2S3", "space_group": "P6_322", "share_of_atoms": 0.915, "formation_energy_eV_per_atom": -1.361, "structure_is_from": "our own calculations"}, {"formula": "Nb14S5", "space_group": "Pnma", "share_of_atoms": 0.085, "formation_energy_eV_per_atom": -0.677, "structure_is_from": "the Materials Project"}], "energy_above_that_mixture_meV_per_atom": 44}, "measured": ["Measured on Nb3S4 (P63/m): Sommerfeld coefficient 1.94 mJ/(K²·mol of atoms).", "Measured on Nb3S4 (P63/m): band gap 0 eV (a metal, no gap)."], "notes_on_the_results": {"notes": ["DFT reaches this structure both by itself and after a learned potential has taken the relaxation's first steps. No distortion of lower symmetry was looked for, except any that an order of spins or orbitals brings, so the crystal may be unstable against one.", "Through its 6 S, Nb1 shares faces with 2 Nb, edges with 6 Nb, and corners with 12 Nb (Nb–S–Nb 136°). Through its 6 S, Nb2 shares a face with 1 Nb, edges with 6 Nb, and corners with 6 Nb (Nb–S–Nb 136°).", "The strongest bonds, judged by their lengths, form layers, and the shortest contact between those is S–S at 3.54 Å.", "The crystal lies 54 meV per atom above another structure of this formula, one from the Materials Project in space group P6_3/m. That structure has a formation energy of −1.313 eV per atom and 19.3 Å³ per atom, and is listed with 14 atoms in its primitive cell. On its own mesh of k-points, that structure's gap is zero in r²SCAN+rVV10. The Materials Project or the COD lists a sample in that space group.", "No lower state came from starting with parallel or opposed spins. The first, coarse run had moments, which died in the relaxation."]}, "run_times": {"relaxation_and_ground_state": ["The learned potential PET-MAD, first guess at the structure, which DFT may not use (7 atoms): 12 s on 4 vCPUs (AMD EPYC).", "r²SCAN+rVV10 single point, 7 runs (7 atoms): from 6 s (288 k-points, light settings) to 18 s (324 k-points, spin-polarised, light settings) on 4 vCPUs (AMD EPYC), summing to 74 s.", "r²SCAN+rVV10 single point, 3 runs (14 atoms, spin-polarised, light settings): from 6 s (144 k-points) to 11 s (162 k-points) on 16 vCPUs (AMD EPYC), summing to 27 s.", "r²SCAN+rVV10 relaxation, 5 runs (7 atoms): from 7 s (144 k-points, spin-polarised, 6 steps) to 13 s (900 k-points, 6 steps) on 16 vCPUs (AMD EPYC), summing to 54 s.", "r²SCAN+rVV10 relaxation (7 atoms, 144 k-points, 2 steps): 13 s on 4 vCPUs (AMD EPYC).", "r²SCAN+rVV10 single point with band energies (7 atoms, 432 k-points, bands at 192 k-points): 7 s on 16 vCPUs (AMD EPYC).", "Together these used 30 vCPU-minutes."]}}